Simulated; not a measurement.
{"fragment": "N", "formula": "N", "covered_by": "N*, 6 in the cell, or 6.0 a nm²", "face": "Rh(111)", "about": "Part of a network of reactions for the thermal atomic layer deposition of Rh on itself. The slab was cut from the crystal at rev-vdW-DF2's lattice (a = 3.811 Å), and is 6.6 Å thick, with its lowest 50% of atoms held. In rev-vdW-DF2's tests of this slab with Cl, CO and an adatom, a finer k-mesh than the energies' moved an energy of adsorption by up to 0.01 eV (0.6%), a wider cell (where the site was the same) by 0.04 eV (2.1%), and more held layers by 0.06 eV (3.0%), where the percentages are of those energies' mean size. The clean slab has no moment in rev-vdW-DF2, but r²SCAN+rVV10 has a magnetic state that is 3 meV an atom lower, which isn't used.", "method": "Plane-wave PAW DFT in our DFT code. rev-vdW-DF2 made the structures and vibrations, from starts that learned potentials proposed, and r²SCAN+rVV10, optB88-vdW and RPBE are single points on those structures. optB88-vdW is close kin to rev-vdW-DF2, so their agreement shows little. RPBE has no dispersion, so it binds large fragments too weakly, to the slab and to each other. A star marks what is adsorbed. Energies are electronic, with no zero-point energy unless they say so. PET-MAD ran with D3 dispersion. The slab is Rh64, with its lowest 32 atoms held, in a cell of 1.01 nm² by 20 Å, with a dipole correction. Its k-mesh is 2×2 shifted for structures and 3×3 shifted for energies, which are extrapolated from a Gaussian smearing of 0.2 eV. Each energy had a search for lower electronic states. rev-vdW-DF2's also tested for a magnet, and the other methods have spin only where it found one. In a bond or a structure the slab's atoms are marked (s) and the layer's (l), and z is from the slab's highest atom under the layer alone. Atoms count as bonded within 1.22 times the sum of their covalent radii plus 0.1 Å, and hollows of different stacking aren't told apart. Wavenumbers are with the slab held still, so by the reduced mass the stretch of a bond to one of its atoms is too low, by up to about half where that atom is much the lighter. The layer is held still too, so the stretch of a heavy atom's bond to one of its light atoms can be several times too low. The layer's copies are spectators, and whatever the equation names is added to them. Every structure has that same count, which stay whole on the slab but are arranged anew, and its energy is taken against the layer alone, as its own search arranged it, which needn't be the lowest way. What is added can squeeze the spectators into the rest of a small cell, which can cost more than on a wide face at this coverage. Only a metal atom that is added, bare or in a complex, may bond to spectators, and not if one of its ligands is their like. Any other bond to one counts as another species, and so as another step. Whether such a layer would form, or last at a process's temperature, isn't tested here.", "the_layer_alone_in_rev-vdW-DF2": {"copies_by_their_bonds": {"N to 3 Rh": 6}}, "known_errors": ["Against 9 binding energies of H, O and small molecules on Ru, Rh and Ir, derived from measurements, the mean absolute error was 0.33 eV (29% of the mean size) in rev-vdW-DF2, 0.49 (43%) in r²SCAN+rVV10, 0.33 (29%) in optB88-vdW and 0.29 (25%) in RPBE. In rev-vdW-DF2, all of them were too strong. RPBE's error is mostly that of NH₃ and two alkanes, which it binds too weakly or not at all. In rev-vdW-DF2, 7 differences between them of over 0.2 eV (0.61 on average) were 25% off, and 100% had the right sign. So rev-vdW-DF2 missed our pass mark (0.2 eV and 25%, with differences under 50% off and 85% right in sign). Trends between faces are barely tested. No measured case had a halogen, a precursor or a large ligand, or was on Mo or a compound.", "That check is of clean faces. Among spectators only two values were checked, water's binding among O on Ru and CO's barrier to burning among O on Rh (with 0.44 of a layer, against the measured 0.5), and the mean absolute error was 0.18 eV (20% of the mean size) in rev-vdW-DF2, 0.33 (37%) in r²SCAN+rVV10, 0.18 (21%) in optB88-vdW and 0.27 (30%) in RPBE. These are too few for a pass.", "A lower arrangement may exist. A fragment that is no step's reactant has seldom had such a start.", "Of 161 random states and tops on covered faces, a search twice as long from another seed found one lower by over 0.1 eV for 29 (18%), by 1.12 eV at most, and only a higher one for 25. It found one for 1 of the 2 that had none.", "In 14 random cases with no spin in the narrower cells, VASP's r²SCAN+rVV10 gave the saddles' heights over their two ends within 0.008 eV of this program's on average (1.0% of their mean size), and 0.04 eV at worst."], "search": "The learned potential PET-MAD relaxed 56 starts, and then 32 changes to the lowest. Another learned potential relaxed the lowest again. DFT relaxed 4 of the proposed structures.", "reaction": "NH3(g) → N* + 1.5 H2(g)", "its_energy_eV": {"covered": {"rev-vdW-DF2": 1.15, "r²SCAN+rVV10": 1.2, "optB88-vdW": 1.16, "RPBE": 1.55, "range": "0.40 eV, 32% of their mean size (0.05 eV without RPBE)", "signs": "agree"}, "clean": {"rev-vdW-DF2": 0.35, "r²SCAN+rVV10": 0.34, "optB88-vdW": 0.36, "RPBE": 0.77}}, "rise_from_the_clean_face_eV": {"rev-vdW-DF2": 0.8, "r²SCAN+rVV10": 0.85, "optB88-vdW": 0.79, "RPBE": 0.78, "range": "0.07 eV, 9% of their mean size (0.06 eV without RPBE)", "signs": "agree"}, "in_rev-vdW-DF2": {"bonded": "N to 3 Rh", "bonded_on_the_clean_face": "N to 3 Rh", "bonds_to_the_slab_Å": {"N1–Rh(s)": [1.85, 1.91, 1.94]}, "bader_charge_e": -0.63, "work_function_eV": {"the_layer_alone": 6.07, "with_it": 6.14}, "wavenumbers_cm-1": "437 493 562", "to_the_nearest_spectators_Å": ["N1–N(l) 2.92", "N1–N(l) 3.28", "N1–N(l) 4.00"], "structure_Å": "N1 0.00 0.00 0.90; Rh(s) 1.33 -0.98 -0.12; Rh(s) 0.02 1.47 -0.24; Rh(s) -1.39 -0.93 -0.02; N(l) 1.30 -2.61 0.94; N(l) -2.79 -1.72 1.03; N(l) 3.97 0.53 1.01"}, "run_times": ["a search for a fragment's layers with the learned potential PET-MAD (84 atoms): 974 s on 16 vCPUs (AMD EPYC).", "anneals by molecular dynamics, and relaxations with a learned potential, and not DFT (70 atoms): 98 s on one shared H100.", "relaxations with a learned potential, and not DFT, 2 runs (70 to 71 atoms): 1 s each on one shared H100.", "rev-vdW-DF2 relaxation of a slab in our DFT code, 9 runs (70 to 71 atoms): 39 to 81 s each on 16 vCPUs (AMD EPYC, Intel Xeon).", "rev-vdW-DF2 single point on a slab in our DFT code, with a search for lower electronic states, 6 runs (70 to 71 atoms): 43 to 660 s each on 16 vCPUs (AMD EPYC, Intel Xeon).", "a search for a fragment's poses with the learned potential PET-MAD (65 atoms): 45 s on 16 vCPUs (AMD EPYC).", "a search for a fragment's poses among spectators with the learned potential PET-MAD (71 atoms): 245 s on 16 vCPUs (Intel Xeon).", "r²SCAN+rVV10 single point on a slab in our DFT code, with a search for lower electronic states, 3 runs (70 to 71 atoms): 113 to 879 s each on 16 vCPUs (AMD EPYC, Intel Xeon).", "optB88-vdW single point on a slab in our DFT code, with a search for lower electronic states, 3 runs (70 to 71 atoms): 39 to 74 s each on 16 vCPUs (AMD EPYC, Intel Xeon).", "RPBE single point on a slab in our DFT code, with a search for lower electronic states, 3 runs (70 to 71 atoms): 37 to 51 s each on 16 vCPUs (AMD EPYC, Intel Xeon).", "rev-vdW-DF2 force constants of an adsorbate by finite differences in our DFT code (71 atoms): 195 s on 16 vCPUs (Intel Xeon)."]}